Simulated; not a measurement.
{"formula": "MgNH", "space_group": "P6/m", "property": "point defect", "of": {"defect": "Sc on Mg's site", "site": ["Mg", "6j", 0.0709, 0.4269, 0]}, "method": {"name": "r²SCAN supercell at one k-point, searched from several starting structures in PBEsol, relaxed in VASP, given its energies by single points in our DFT code, corrected for its size, and set against HSE06's band edges", "program": "VASP 6.6.1 for the supercells' structures, with our DFT code for their energies, our DFT code for the band edges and the permittivity, and pydefect 0.10.1 for the correction", "known_error": "Twenty donors' levels were 0.15 eV from measured ones on average, but the seven deeper than 0.1 eV were 0.4 off and the worst 1.4; formation energies were 0.5 eV off for Schottky and Frenkel pairs, nearly all in halides, and a like calculation of neutral oxygen vacancies was 0.8 eV off. All those tests but the oxygen vacancies' had VASP's energies for the supercells, and not our DFT code's. The cells weren't relaxed again in our DFT code, which would usually change the energies only slightly."}, "notes": ["Charges from +1 to −1 were calculated, in a supercell of 108 atoms whose images lie 11.0 Å apart. There, at one mean-value k-point, away from Γ, VASP relaxed eleven defect structures with PBEsol, and then, with r²SCAN, the best at each charge that the defect held. A relaxation stops, often at its first step in the second functional, once it is predicted to gain under 4 meV more in the first or 8 meV in the second, and that gain is counted. One that runs out of steps may have up to 50 meV left. The size correction (after Kumagai and Oba) uses a static permittivity of 5.3 to 7.4 by axis. Of two sites it is on the one that is lowest at a charge of +1, by 0.20 eV in PBEsol. Its other charges were started only there, and on another site its levels may differ.", "The remaining notes are on the crystal's structure and ground state.", "A real form can lie above another if it is made at high pressure or temperature. DFT can also misrank two forms, as r²SCAN puts rutile above anatase, and hcp Co above bcc.", "The gap in r²SCAN is typically 20 to 30% too narrow, by our tests."], "caution": "Some of these results are doubtful; see the notes after them.", "values": {"host_band_gap_eV": 3.51, "stable_charges": [1, 0], "further_charges_may_be_stable": true, "transition_levels": [{"charges": "+1/0", "above_valence_band_eV": 3.39, "below_conduction_band_eV": 0.12, "kind": "shallow donor"}], "formation_energy_with_fermi_level_at_valence_band_top_eV": {"+1": -1.38, "0": 2.0}, "formation_energy_with_fermi_level_in_mid_gap_eV": 0.37, "growth_for_these_energies": {"chemical_potentials_from_elements_at_0_K_eV": {"Sc": -3.33, "Mg": -0.85}, "in_equilibrium_with": ["N₂ gas at 1000 K and 1 bar", "solid Mg₃N₂ from the Materials Project", "solid ScN from the Materials Project"]}}, "structure": {"cell": {"a": 11.551, "c": 3.683}, "sites": [["Mg", "6j", 0.0709, 0.4269, 0], ["Mg", "6k", 0.1342, 0.7181, 0.5], ["N", "6j", 0.1376, 0.632, 0], ["N", "6k", 0.0756, 0.3459, 0.5], ["H", "6j", 0.2377, 0.6649, 0], ["H", "6k", 0.0571, 0.2493, 0.5]], "relaxed_in": "r²SCAN", "starting_structure": "a measured one from the Crystallography Open Database"}, "ground_state": {"method": "r²SCAN", "program": "our DFT code", "energy_above_hull_meV_per_atom": 6, "magnetic_order": "none"}, "notes_on_the_results": {"notes": ["Aligned by the mean electrostatic potential, HSE06's valence-band top lies 0.62 eV below r²SCAN's, and its conduction-band bottom 0.13 eV above r²SCAN's, whose gap is 2.76 eV with the supercell's settings. Unless it is said below, a deep level stays put while those edges move, so its depth changes by that edge's shift.", "The formation energies and levels are from single points in our DFT code with r²SCAN, at the same k-point, on the structures that VASP relaxed: the perfect cell's and the defect's at a charge of +1. The elements' energies are our DFT code's too, as the chemical potentials are. The structures, the spins, the orbitals that decide which states count and the band masses are VASP's. So are r²SCAN's own gap and band edges above.", "The level (+1/0) is shallow: no deeper state of its electron was found by a search that began in PBEsol, and a hydrogen-like model with a calculated band mass of 0.39 free-electron masses binds it by roughly 0.12 eV.", "At a charge of +1, it has 4 N at 2.13 Å and 1 H at 2.54 Å, where Mg had 4 N at 2.08 to 2.15 Å and 1 H at 2.44 Å.", "By these energies the crystal can't form from H₂ and N₂ at 1000 K and 1 bar (−0.71 eV for H and −1.03 eV for N), so the growth that needs the least of those gases is taken, whether or not it is the best.", "Where Sc has a partly filled d or f shell, its levels are less sure, since r²SCAN misplaces such a shell. At a charge of −1 the extra electrons spread widely from each of the search's usual starting structures that settled in PBEsol, whose conduction band lies too low. So four distorted starting structures were relaxed again at a k-point where that band lies 0.67 eV higher. None gave a settled structure with those electrons localised in the gap. A DX centre isn't ruled out.", "With the Fermi level less than 1.38 eV above the valence-band top its energy is below zero, so it would form until it had pushed the Fermi level back.", "Only the nearest neighbours are listed, so longer bonds may be left out. HSE06 often makes so wide a gap too narrow, by a few tenths of an eV or, in the widest, by over 2 eV, so levels may lie further from one edge or both than is given, and one just inside the true gap may be missed. The edges' error also passes into the formation energies of charged states, and of those with a shallow or localised carrier.", "The remaining notes are on the crystal's structure and ground state.", "The crystal lies 6 meV per atom above another structure of this formula, one from our own calculations in space group Pnma."]}, "run_times": {"this_property": ["Our DFT code, r²SCAN single point (36 atoms, 24 k-points): 11 s on 4 vCPUs (Intel Xeon).", "Our DFT code, HSE06 single point with band energies (36 atoms, 24 k-points, bands at 4 k-points): 2.4 min on 16 vCPUs (Intel Xeon).", "Our DFT code, r²SCAN single point with band energies (36 atoms, 72 k-points, bands at 4 k-points): 7 s on 16 vCPUs (AMD EPYC).", "Our DFT code, r²SCAN DFPT Γ-point phonons, permittivity and Born charges with their ground state (36 atoms, 72 k-points, further k-points of its own for the field's response): 1.7 min on 16 vCPUs (AMD EPYC).", "pydefect, finite-size charge corrections, 11 runs: 2 to 3 s each on 4 vCPUs (AMD EPYC), summing to 30 s.", "Our DFT code, r²SCAN single point, 2 runs (108 atoms, 1 k-point): 22 s and 35 s (charged cell) on 4 vCPUs (Intel Xeon).", "Its runs, timed or not, include those on the perfect crystal, and any on an element, but not those behind its hull of competing phases."]}}